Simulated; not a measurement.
{"formula": "MgIn2S4", "space_group": "Fd-3m", "property": "surface energy and band edges", "of": {"face": "(1 1 0)", "terminations": ["MgInS2, with S at 1.80 Å beneath it as cut", "S, with In at 0.11 Å beneath it as cut"]}, "method": {"name": "r²SCAN on a slab", "program": "dft"}, "notes": ["The cut breaks 9.7 In–S (2.63 Å) and 2.4 Mg–S (2.47 Å) bonds per nm², for the two new faces together.", "The slab's two sides differ, so its energy and stress are their means, and any pair of numbers is in the order of the terminations.", "The slab is bare and stoichiometric. A learned potential (PET-OMat) chose its cut.", "The remaining notes are on the crystal's structure and ground state.", "The gap in r²SCAN is typically 20 to 30% too narrow, by our tests."], "caution": "Some of these results are doubtful; see the notes after them.", "structure": {"origin_choice": 2, "cell": {"a": 10.8}, "sites": [["Mg", "8a", 0.125, 0.125, 0.125], ["In", "16d", 0.5, 0.5, 0.5], ["S", "32e", 0.257, 0.257, 0.257]], "relaxed_in": "r²SCAN", "starting_structure": "a calculated one from the Materials Project", "slab": {"atoms": 70, "thickness_A": 19.1, "surface_cell": {"a": 7.64, "b": 10.8, "gamma": 90.0}}}, "values": {"mean_surface_energy_J_per_m2": null, "ionisation_energy_eV": null, "electron_affinity_eV": null}, "ground_state": {"method": "r²SCAN", "program": "dft", "energy_above_hull_meV_per_atom": 0, "magnetic_order": "none"}, "notes_on_the_results": {"notes": ["As cut, the slab has an electric field inside, from a polar cut or from charge that passes between its sides, and it wasn't relaxed. Another termination of this face needn't have one. Such a field tilts a slab's levels, and makes its energy depend on its thickness. So its figures are unreliable, and none is given as a value.", "The remaining notes are on the crystal's structure and ground state.", "Only estimates put some other structures of this formula higher, so one may still be lower. They rest partly on a stored DFT result in the DFT code's r²SCAN+rVV10, shifted by a fit to the scale of the DFT code's r²SCAN, and partly on a structure that a learned potential relaxed, and DFT didn't."], "on_the_method": {"known_error": "None applies, since it gives no value."}}, "run_times": {"this_property": ["The learned potential PET-OMat, first guess at the structure, which DFT may not use (14 atoms): 10 s on 4 vCPUs (AMD EPYC).", "The learned potential PET-OMat, screening and relaxations of candidate slabs, 3 runs (at most 128 atoms): from 2.0 min (1 face) to 6.5 min (8 faces) on 16 vCPUs (AMD EPYC), summing to 11 min.", "r²SCAN relaxation in a fixed cell, 6 runs (cell with vacuum): from 38 s (42 atoms, 6 k-points, 7 steps) to 4.1 min (112 atoms, 6 k-points, 8 steps) on 16 vCPUs (AMD EPYC), summing to 10 min.", "r²SCAN single point, 12 runs: from 14 s (56 atoms, 2 k-points, cell with vacuum) to 3.8 min (84 atoms, 32 k-points, cell with vacuum) on 16 vCPUs (AMD EPYC), summing to 15 min.", "r²SCAN single point, 6 runs: from 11 s (14 atoms, 42 k-points) to 2.1 min (14 atoms, 680 k-points) on 4 vCPUs (AMD EPYC), summing to 5.0 min.", "r²SCAN single point with band energies, 3 runs (cell with vacuum): from 1.8 min (70 atoms, 6 k-points, bands at 14 k-points) to 4.3 min (112 atoms, 8 k-points, bands at 10 k-points) on 16 vCPUs (AMD EPYC), summing to 9.0 min.", "r²SCAN single point with band energies (14 atoms, 3×3×3 k-mesh, bands at 1 k-point): 6 s on 4 vCPUs (AMD EPYC).", "HSE06 single point with band energies (14 atoms, 3×3×3 k-mesh, bands at 1 k-point): 18 s on 16 vCPUs (AMD EPYC).", "HSE06 single point, 3 runs (cell with vacuum): from 8.5 min (56 atoms, 2 k-points) to 48 min (70 atoms, 3 k-points) on 16 vCPUs (AMD EPYC), summing to 70 min.", "Together these used 31 vCPU-hours.", "These runs were for 4 cuts of its faces together."]}}